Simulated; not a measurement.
{"formula": "BaSr6Ca", "space_group": "Pm-3", "property": "Bader charges", "method": {"name": "r²SCAN, with Bader's analysis of the density", "program": "our DFT code", "known_error": "In our tests on over 100 crystals, our DFT code's and VASP's mean charges of an element differed by 0.01 e in the median, and by about 0.3 e at most, in perchlorates, where our DFT code's match a calculation with all the electrons."}, "notes": ["A Bader charge is not an oxidation state: in a salt it's usually smaller, and in an alloy it also counts how the atoms share the space.", "Our own script averages the atoms' charges, and gives any maximum of the density on a bond between two like atoms of a non-metal or metalloid to those atoms.", "Electrons between the atoms, as in an electride, count as an atom's unless the density has a maximum there."], "values": {"mean_charges_e": {"Ba": -0.04, "Sr": 0.19, "Ca": -1.08}, "mean_basin_volumes_Å3": {"Ba": 61.4, "Sr": 51.6, "Ca": 77.4}}, "structure": {"cell": {"a": 7.655}, "sites": [["Ba", "1a", 0, 0, 0], ["Sr", "6f", 0.2535, 0, 0.5], ["Ca", "1b", 0.5, 0.5, 0.5]], "relaxed_in": "r²SCAN", "starting_structure": "a calculated one from the Alexandria database"}, "ground_state": {"method": "r²SCAN", "program": "our DFT code", "energy_above_hull_meV_per_atom": 66, "magnetic_order": "none"}, "notes_on_the_results": {"notes": ["The remaining notes are on the crystal's structure and ground state.", "Another structure of this formula, one from Alexandria in space group C2/m, lies 40 meV per atom below the crystal."]}, "run_times": {"this_property": ["Our DFT code, r²SCAN single point with Bader charges (8 atoms, 250 k-points): 18 s on 4 vCPUs (Intel Xeon)."]}}